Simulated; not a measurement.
{"formula": "Zr18Co5Sn4", "space_group": "Pm", "property": "electric field gradients and quadrupole couplings", "method": {"name": "r²SCAN", "program": "dft", "known_error": "In our tests on 74 crystals, none a known magnet or with a U, 83 quadrupole couplings lay typically 10% from the measured ones, but small ones can be far off, and in four salts with nearly degenerate d orbitals Fe's Mössbauer splittings were mostly 1.6 to 3 times too large."}, "notes": ["The gradients are for atoms at rest. Vzz is the tensor's principal value of largest size. A coupling is the size of eQVzz/h, for the isotope's tabulated quadrupole moment Q (Stone, IAEA, INDC(NDS)-0833, 2021). A site's number counts its element's sites in the structure's order.", "Spin–orbit coupling is left out, which can move the gradients at and beside Sn. In our tests it moved some heavy elements' by next to nothing, and Bi's in Bi₂Se₃ by over half.", "The gradients are those of the magnetic state, whose order, uneven filling of the orbitals or slight distortion can give a site a gradient or an asymmetry that the structure's symmetry forbids. Where it makes a site's atoms differ, the largest is given. An NQR line leaves out the hyperfine field of that order, which would split it.", "The remaining notes are on the crystal's structure and ground state.", "r²SCAN puts the magnetic metals Cr, Fe and Co too low in energy beside many of their compounds, so one that has been made can seem unstable, most of all where that element is among its competing phases.", "r²SCAN can give a metal moments that are too large, or that the real one lacks, and can choose the wrong order."], "caution": "Some of these results are doubtful; see the notes after them.", "values": {"sites": {"Zr1": {"Vzz_1e21_V_per_m2": -7.5, "asymmetry": 0.87, "isotope": "91Zr", "quadrupole_coupling_size_MHz": 31.9, "highest_NQR_line_MHz": 8.62}, "Zr2": {"Vzz_1e21_V_per_m2": 5.79, "asymmetry": 0.52, "isotope": "91Zr", "quadrupole_coupling_size_MHz": 24.7, "highest_NQR_line_MHz": 7.06}, "Zr3": {"Vzz_1e21_V_per_m2": 5.11, "asymmetry": 0.72, "isotope": "91Zr", "quadrupole_coupling_size_MHz": 21.7, "highest_NQR_line_MHz": 6.02}, "Zr4": {"Vzz_1e21_V_per_m2": 5.31, "asymmetry": 0.69, "isotope": "91Zr", "quadrupole_coupling_size_MHz": 22.6, "highest_NQR_line_MHz": 6.29}, "Zr5": {"Vzz_1e21_V_per_m2": 5.03, "asymmetry": 0.68, "isotope": "91Zr", "quadrupole_coupling_size_MHz": 21.4, "highest_NQR_line_MHz": 5.96}, "Zr6": {"Vzz_1e21_V_per_m2": -7.35, "asymmetry": 1.0, "isotope": "91Zr", "quadrupole_coupling_size_MHz": 31.3, "highest_NQR_line_MHz": 8.28}, "Zr7": {"Vzz_1e21_V_per_m2": 5.46, "asymmetry": 0.6, "isotope": "91Zr", "quadrupole_coupling_size_MHz": 23.2, "highest_NQR_line_MHz": 6.56}, "Zr8": {"Vzz_1e21_V_per_m2": -7.32, "asymmetry": 0.84, "isotope": "91Zr", "quadrupole_coupling_size_MHz": 31.1, "highest_NQR_line_MHz": 8.45}, "Zr9": {"Vzz_1e21_V_per_m2": 5.03, "asymmetry": 0.47, "isotope": "91Zr", "quadrupole_coupling_size_MHz": 21.4, "highest_NQR_line_MHz": 6.18}, "Zr10": {"Vzz_1e21_V_per_m2": -2.02, "asymmetry": 0.19, "isotope": "91Zr", "quadrupole_coupling_size_MHz": 8.61, "highest_NQR_line_MHz": 2.56}, "Zr11": {"Vzz_1e21_V_per_m2": 2.23, "asymmetry": 0.87, "isotope": "91Zr", "quadrupole_coupling_size_MHz": 9.5, "highest_NQR_line_MHz": 2.57}, "Zr12": {"Vzz_1e21_V_per_m2": -2.07, "asymmetry": 0.91, "isotope": "91Zr", "quadrupole_coupling_size_MHz": 8.82, "highest_NQR_line_MHz": 2.37}, "Zr13": {"Vzz_1e21_V_per_m2": -4.02, "asymmetry": 0.62, "isotope": "91Zr", "quadrupole_coupling_size_MHz": 17.1, "highest_NQR_line_MHz": 4.83}, "Zr14": {"Vzz_1e21_V_per_m2": -3.1, "asymmetry": 0.77, "isotope": "91Zr", "quadrupole_coupling_size_MHz": 13.2, "highest_NQR_line_MHz": 3.63}, "Zr15": {"Vzz_1e21_V_per_m2": 3.53, "asymmetry": 0.6, "isotope": "91Zr", "quadrupole_coupling_size_MHz": 15.0, "highest_NQR_line_MHz": 4.25}, "Zr16": {"Vzz_1e21_V_per_m2": -1.9, "asymmetry": 0.78, "isotope": "91Zr", "quadrupole_coupling_size_MHz": 8.07, "highest_NQR_line_MHz": 2.21}, "Zr17": {"Vzz_1e21_V_per_m2": -2.48, "asymmetry": 0.6, "isotope": "91Zr", "quadrupole_coupling_size_MHz": 10.6, "highest_NQR_line_MHz": 2.99}, "Zr18": {"Vzz_1e21_V_per_m2": 2.41, "asymmetry": 0.47, "isotope": "91Zr", "quadrupole_coupling_size_MHz": 10.3, "highest_NQR_line_MHz": 2.96}, "Co1": {"Vzz_1e21_V_per_m2": 8.51, "asymmetry": 0.17, "Vzz_axis": "along b", "isotope": "59Co", "quadrupole_coupling_size_MHz": 86.4, "highest_NQR_line_MHz": 18.5}, "Co2": {"Vzz_1e21_V_per_m2": 8.49, "asymmetry": 0.16, "Vzz_axis": "along b", "isotope": "59Co", "quadrupole_coupling_size_MHz": 86.2, "highest_NQR_line_MHz": 18.4}, "Co3": {"Vzz_1e21_V_per_m2": 8.22, "asymmetry": 0.05, "Vzz_axis": "along b", "isotope": "59Co", "quadrupole_coupling_size_MHz": 83.5, "highest_NQR_line_MHz": 17.9}, "Co4": {"Vzz_1e21_V_per_m2": 7.26, "asymmetry": 0.08, "Vzz_axis": "along b", "isotope": "59Co", "quadrupole_coupling_size_MHz": 73.7, "highest_NQR_line_MHz": 15.8}, "Co5": {"Vzz_1e21_V_per_m2": 7.25, "asymmetry": 0.05, "Vzz_axis": "along b", "isotope": "59Co", "quadrupole_coupling_size_MHz": 73.7, "highest_NQR_line_MHz": 15.8}, "Sn1": {"Vzz_1e21_V_per_m2": 19.4, "asymmetry": 0.3}, "Sn2": {"Vzz_1e21_V_per_m2": 22.1, "asymmetry": 0.06}, "Sn3": {"Vzz_1e21_V_per_m2": 17.3, "asymmetry": 0.06}, "Sn4": {"Vzz_1e21_V_per_m2": 20.5, "asymmetry": 0.29}}}, "structure": {"cell": {"a": 7.961, "b": 3.389, "c": 21.011, "beta": 100.91}, "sites": [["Zr", "1a", 0, 0, 0], ["Zr", "1a", -0.0052, 0, 0.7814], ["Zr", "1a", 0.1576, 0, 0.2776], ["Zr", "1a", 0.2891, 0, 0.6655], ["Zr", "1a", 0.3326, 0, 0.4498], ["Zr", "1a", 0.4612, 0, 0.9294], ["Zr", "1a", 0.6217, 0, 0.3363], ["Zr", "1a", 0.6581, 0, 0.1327], ["Zr", "1a", 0.8279, 0, 0.6094], ["Zr", "1b", 0.0034, 0.5, 0.3859], ["Zr", "1b", 0.0203, 0.5, 0.1342], ["Zr", "1b", 0.0942, 0.5, 0.5439], ["Zr", "1b", 0.3406, 0.5, 0.0503], ["Zr", "1b", 0.3517, 0.5, 0.7963], ["Zr", "1b", 0.4222, 0.5, 0.2125], ["Zr", "1b", 0.6659, 0.5, 0.7156], ["Zr", "1b", 0.6888, 0.5, 0.4679], ["Zr", "1b", 0.7549, 0.5, 0.8767], ["Co", "1a", 0.2593, 0, 0.1327], ["Co", "1a", 0.5937, 0, 0.7966], ["Co", "1a", 0.9264, 0, 0.4662], ["Co", "1b", 0.0377, 0.5, 0.6852], ["Co", "1b", 0.3724, 0.5, 0.3544], ["Sn", "1b", 0.1423, 0.5, 0.9037], ["Sn", "1b", 0.4837, 0.5, 0.5752], ["Sn", "1b", 0.7067, 0.5, 0.0204], ["Sn", "1b", 0.8202, 0.5, 0.2478]], "relaxed_in": "r²SCAN", "starting_structure": "a calculated one from the Materials Project"}, "ground_state": {"method": "r²SCAN", "program": "dft", "energy_above_hull_meV_per_atom": 36, "magnetic_order": "ferromagnetic", "kind_of_order_is_decided_in_this_method": false}, "notes_on_the_results": {"notes": ["By Löwdin's projections, Co1's d orbitals hold 7.89 electrons, and dxy + dx²−y² − (dxz + dyz)/2 − dz² is +0.04, with z along the axis of Vzz; Co2's d orbitals hold 7.89 electrons, and dxy + dx²−y² − (dxz + dyz)/2 − dz² is +0.05, with z along the axis of Vzz; Co3's d orbitals hold 7.90 electrons, and dxy + dx²−y² − (dxz + dyz)/2 − dz² is +0.05, with z along the axis of Vzz. These counts move charge from anions to cations, so they compare only between sites with like neighbours, and to about 0.03 electron. A positive imbalance makes Vzz more positive, but uneven p orbitals, which aren't counted, often outweigh it.", "At Zr1, Zr2, Zr3, Zr4, Zr5, Zr6, Zr7, Zr8, Zr9, Zr10, Zr11, Zr12, Zr13, Zr14, Zr15, Zr16, Zr17, Zr18, Sn1, Sn2, Sn3 and Sn4, a coarser mesh of k-points may change the gradient by up to a quarter, or by 0.04 × 10²¹ V/m² where it is small.", "Where the asymmetry is near 1, Vzz's sign and axis say little.", "The remaining notes are on the crystal's structure and ground state.", "The magnetic order is undecided, since the lowest states are too close to rank with confidence."]}, "run_times": {"this_property": ["r²SCAN single point with electric field gradients, 2 runs (27 atoms, spin-polarised): 6.5 min (96 k-points) and 13 min (180 k-points) on 16 vCPUs (Intel Xeon).", "r²SCAN single point (27 atoms, 192 k-points, spin-polarised): 7.3 min on 16 vCPUs (AMD EPYC).", "Together these used 7.2 vCPU-hours."]}}